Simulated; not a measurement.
{"formula": "BaSrNiO4", "space_group": "I4mm", "property": "electric field gradients and quadrupole couplings", "method": {"name": "r²SCAN+U (U = 2.4 eV on Ni)", "program": "our DFT code", "known_error": "In our tests on 74 crystals, none a known magnet or with a U, 83 quadrupole couplings lay typically 10% from the measured ones, but small ones can be far off, and in four salts with nearly degenerate d orbitals Fe's Mössbauer splittings were mostly 1.6 to 3 times too large."}, "notes": ["The gradients are for atoms at rest. Vzz is the tensor's principal value of largest size. A coupling is the size of eQVzz/h, for the isotope's tabulated quadrupole moment Q (Stone, IAEA, INDC(NDS)-0833, 2021). A site's number counts its element's sites in the structure's order.", "The gradient at Ni is less sure than the known error says. In our repeats of gradients over 0.3 × 10²¹ V/m² that passed our other checks, our DFT code's and VASP's sizes differed by over a quarter at 17 of 48 sites of Ni and 12 of 44 of Ir, against 4% of all others.", "The gradients are those of the magnetic state, whose order, uneven filling of the orbitals or slight distortion can give a site a gradient or an asymmetry that the structure's symmetry forbids. Where it makes a site's atoms differ, the largest is given. An NQR line leaves out the hyperfine field of that order, which would split it.", "The remaining notes are on the crystal's structure and ground state.", "r²SCAN+U can choose the wrong magnetic order, or give one to a crystal that really has none."], "caution": "Some of these results are doubtful; see the notes after them.", "structure": {"cell": {"a": 3.913, "c": 12.684}, "sites": [["Ba", "2a", 0, 0, 0], ["Sr", "2a", 0, 0, 0.2814], ["Ni", "2a", 0, 0, 0.6445], ["O", "2a", 0, 0, 0.4912], ["O", "2a", 0, 0, 0.7951], ["O", "4b", 0, 0.5, 0.1503]], "relaxed_in": "r²SCAN+U (U = 2.4 eV on Ni)", "starting_structure": "a calculated one from the Alexandria database"}, "values": {"sites": {"Ba": {"Vzz_1e21_V_per_m2": 1.14, "asymmetry": 0.0, "isotope": "137Ba", "quadrupole_coupling_size_MHz": 6.53, "highest_NQR_line_MHz": 3.26}, "Sr": {"Vzz_1e21_V_per_m2": 0.79, "asymmetry": 0.0, "isotope": "87Sr", "quadrupole_coupling_size_MHz": 5.82, "highest_NQR_line_MHz": 0.97}, "Ni": {"Vzz_1e21_V_per_m2": -2.99, "asymmetry": 0.0, "isotope": "61Ni", "quadrupole_coupling_size_MHz": 11.7, "highest_NQR_line_MHz": 5.85}, "O1": {"Vzz_1e21_V_per_m2": 10.1, "asymmetry": 0.0, "Vzz_axis": "along c (towards a neighbouring Ni)", "isotope": "17O", "quadrupole_coupling_size_MHz": 6.27, "highest_NQR_line_MHz": 1.88}, "O2": {"Vzz_1e21_V_per_m2": 10.9, "asymmetry": 0.0, "Vzz_axis": "along c (towards a neighbouring Ni)", "isotope": "17O", "quadrupole_coupling_size_MHz": 6.75, "highest_NQR_line_MHz": 2.02}, "O3": {"Vzz_1e21_V_per_m2": 16.8, "asymmetry": 0.07, "Vzz_axis": "at right angles to c (towards a neighbouring Ni)", "isotope": "17O", "quadrupole_coupling_size_MHz": 10.4, "highest_NQR_line_MHz": 3.12}}}, "ground_state": {"method": "r²SCAN+U", "program": "our DFT code", "energy_above_hull_meV_per_atom": 96, "magnetic_order": "ferrimagnetic"}, "notes_on_the_results": {"notes": ["By Löwdin's projections, O1's p orbital along the axis of Vzz holds 1.50 electrons, and the two across it 1.71 each on average; O2's p orbital along the axis of Vzz holds 1.45 electrons, and the two across it 1.73 each on average; O3's p orbital along the axis of Vzz holds 1.40 electrons, and the two across it 1.75 each on average. These counts move charge from anions to cations, so they compare only between sites with like neighbours, and to about 0.03 electron. In our tests such counts followed large changes of a gradient, but not always those of about 10%.", "At Ba, Sr and Ni, a coarser mesh of k-points may change the gradient by up to a quarter, or by 0.04 × 10²¹ V/m² where it is small.", "The remaining notes are on the crystal's structure and ground state.", "The electrons with a U may settle in several states, and this is the lowest that a search found in this cell.", "The crystal comes out as a metal with its U, which suits insulators: a U favours moments, and an order of charges or orbitals that would open a gap can be missed."]}, "run_times": {"this_property": ["Our DFT code, r²SCAN+U single point with electric field gradients, 2 runs (7 atoms, spin-polarised): 33 s (1,944 k-points) and 53 s (3,969 k-points) on 16 vCPUs (AMD EPYC).", "Our DFT code, r²SCAN+U single point (7 atoms, 972 k-points, spin-polarised): 52 s on 4 vCPUs (AMD EPYC).", "Together these used 26 vCPU-minutes."]}}